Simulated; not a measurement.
{"series": "Scattering at Al3Lu(111), with one point defect in a cell", "what_changes": "the defect", "about": "These values are gathered from the members' own records, and the series may have further members that aren't given here. A pair of members is compared in the methods that have both. The methods disagree on it if two put it in opposite orders, each by more than any stated margin, and it's otherwise too close to tell if one is within that margin. Signs are counted likewise. A percentage is null where the mean size is within the margin. Agreement between methods doesn't show that they're right.", "quantities": [{"quantity": "drift_lost", "methods_and_checks": ["Plane-wave PAW DFT in the DFT code gave the probabilities with which the face reflects each Bloch state at the Fermi level of a half-infinite crystal into each other one. Boltzmann's equation then gave what that costs a current along the face, with the crystal's own band velocities and one mean free path for all states. Nothing is fitted. Structures were relaxed in r²SCAN (with rVV10 under a sheet), in cells about 1 nm wide, but for steps and ordered layers. A learned potential first relaxed any defects and roughness, and annealed or melted any cover that was laid at random, which may have ordered. All methods share those structures. Faces and their endings were chosen by their geometry, and not by their energies. drift_lost is 0 for a face that keeps every electron's velocity along it, and 1 for a diffuse one, and it passes 1 where electrons are turned back. One minus it is the specularity that gives a thick film the same resistivity under Fuchs' boundary condition on this crystal's own Fermi surface. That isn't the one that the free-electron formula would fit, nor the share that keeps its wavevector. The added resistivity times the thickness is for one such face on a film that is much thicker than the mean free path, and doesn't depend on that path. Both are means over the current's directions in the face, unless one is named. A point defect's cross-section is the rise in drift_lost over the flat bare face's, times the area for each defect. The atoms are frozen. Left out are roughness on scales beyond the cell, any conduction by surface states or by a covering layer itself, collisions while an electron lingers at the face, and a thin film's own quantised bands. This method missed its lab check. The main method differed from 14 measured rises in resistivity of thin single-crystal films, of 6 elemental metals, by a factor of 1.8 on average (all too low), with a guessed roughness or cover and the other face diffuse. In the one magnet it was over fourfold too low. It differed from 12 measured effects of covering or roughening a face by a factor of 2.0 on average, and on differences between one metal's covers did hardly better than predicting none. Nearly all of those measurements are from one laboratory. No compound has a firm check. Earlier calculations of scattering at faces missed too. For adsorbates in eight small cells, a cutoff of 570 eV, a thicker slab and a denser self-consistent mesh each moved drift_lost by at most 1.5%, four times the summed k-points by at most 3% (but one bare face's by 7%), and a deeper and finer relaxation by at most 6%. Cells 1.5 times as wide moved it by at most 3% for four rough faces and by +13% for an oxidised one, and raised four lone adsorbates' cross-sections by 0 to 23%. A smearing of 0.2 eV can itself change a face's reflections. Quantum wave packets, in tight-binding models fitted to DFT, were run on wide unrelaxed films 4 to 10 nm thick, with a lifetime of 15 fs. Their rise over the bulk's resistivity was the following multiple of this model's for the same finite film: 1.07 to 1.4 for rough Cu(111) and Cu(100), 1.4 to 1.6 for rough Rh(111), 1.6 to 2.4 for rough Mo(100), 0.8 to 0.9 for flat Cu(111), 1.2 to 1.3 for flat Rh(111), and 1.6 to 1.9 for flat Mo(100). On flat Cu(100) they gave a rise of 2 to 4%, where this model gives under 0.5%."], "members": [{"member": "flat and bare", "r²SCAN": 0.641, "PBEsol": 0.623, "LAK": 0.643}, {"member": "one adsorbed C in the cell", "note": "It has one in each 120 Å².", "r²SCAN": 0.581, "PBEsol": 0.574, "LAK": 0.593}, {"member": "one adsorbed Cl in the cell", "note": "It has one in each 120 Å².", "r²SCAN": 0.658, "PBEsol": 0.644, "LAK": 0.665}, {"member": "one adsorbed F in the cell", "note": "It has one in each 120 Å².", "r²SCAN": 0.671, "PBEsol": 0.654, "LAK": 0.683}, {"member": "one adsorbed H in the cell", "note": "It has one in each 120 Å².", "r²SCAN": 0.618, "PBEsol": 0.596, "LAK": 0.627}, {"member": "one adsorbed N in the cell", "note": "It has one in each 120 Å².", "r²SCAN": 0.698, "PBEsol": 0.684, "LAK": 0.711}, {"member": "one adsorbed O in the cell", "note": "It has one in each 120 Å².", "r²SCAN": 0.743, "PBEsol": 0.712, "LAK": 0.745}], "agreement": {"margin": 0.02, "all methods": {"on_each_member's_sign": {"agree": 7, "disagree": 0}, "on_each_pair's_order": {"agree": 18, "disagree": 0, "too_close_to_tell": 3}}, "PBEsol against r²SCAN": {"on_each_member's_sign": {"agree": 7, "disagree": 0}, "on_each_pair's_order": {"agree": 19, "disagree": 0, "too_close_to_tell": 2}, "mean_difference": -0.0176, "mean_absolute_difference_as_percent_of_the_mean_size": 2.7, "mean_absolute_difference_in_changes_between_members_as_percent_of_their_mean_size": 13.6}, "LAK against r²SCAN": {"on_each_member's_sign": {"agree": 7, "disagree": 0}, "on_each_pair's_order": {"agree": 18, "disagree": 0, "too_close_to_tell": 3}, "mean_difference": 0.00814, "mean_absolute_difference_as_percent_of_the_mean_size": 1.2, "mean_absolute_difference_in_changes_between_members_as_percent_of_their_mean_size": 8.6}}}]}